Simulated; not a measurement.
{"formula": "SnSbF5", "space_group": "Pbcm", "property": "electric field gradients and quadrupole couplings", "method": {"name": "r²SCAN+rVV10", "program": "dft", "known_error": "In our tests on 74 crystals, 83 quadrupole couplings of various elements lay typically 10% from the measured ones, and within 25% four times in five, though small ones can be far off."}, "notes": ["The gradients are for atoms at rest. Vzz is the tensor's principal value of largest size. A coupling is the size of eQVzz/h, for the isotope's tabulated quadrupole moment Q (Stone, IAEA, INDC(NDS)-0833, 2021). A site's number counts its element's sites in the structure's order.", "Spin–orbit coupling is left out, which can move the gradients at and beside Sn and Sb. In our tests it moved some heavy elements' by next to nothing, and Bi's in Bi₂Se₃ by over half.", "The remaining notes are on the crystal's structure and ground state.", "The gap of a halide in r²SCAN+rVV10 is typically 25 to 35% too narrow, by our tests."], "caution": "The crystal's structure or ground state is in some doubt; see the notes after the results.", "structure": {"cell": {"a": 4.642, "b": 8.894, "c": 10.752}, "sites": [["Sn", "4c", 0.0116, 0.25, 0], ["Sb", "4d", 0.4537, 0.5211, 0.25], ["F", "4d", 0.1915, 0.693, 0.25], ["F", "8e", 0.1524, 0.0411, 0.615], ["F", "8e", 0.3649, 0.1672, 0.1094]], "relaxed_in": "r²SCAN+rVV10", "starting_structure": "a guess, made by putting other elements into another crystal's structure, and relaxing or resizing it with learned potentials"}, "values": {"sites": {"Sn": {"Vzz_1e21_V_per_m2": -16.9, "asymmetry": 0.07}, "Sb": {"Vzz_1e21_V_per_m2": -33.8, "asymmetry": 0.04, "Vzz_axis": "towards a neighbouring F", "isotope": "121Sb", "quadrupole_coupling_size_MHz": 443, "highest_NQR_line_MHz": 133}, "F1": {"Vzz_1e21_V_per_m2": 12.9, "asymmetry": 0.17}, "F2": {"Vzz_1e21_V_per_m2": 9.76, "asymmetry": 0.2}, "F3": {"Vzz_1e21_V_per_m2": 11.5, "asymmetry": 0.06}}}, "ground_state": {"method": "r²SCAN+rVV10", "program": "dft", "energy_above_hull_meV_per_atom": 0, "magnetic_order": "none"}, "notes_on_the_results": {"notes": ["Among the atoms of Sb, Vzz lies along 2 different directions.", "By Löwdin's projections, Sb's p orbital along the axis of Vzz holds 0.66 electrons, and the two across it 0.43 each on average. These counts move charge from anions to cations, so they compare only between sites with like neighbours, and to about 0.03 electron. In our tests such counts followed large changes of a gradient, but not always those of about 10%.", "The remaining notes are on the crystal's structure and ground state.", "Learned potentials relaxed some other structures of this formula and put them higher, and DFT didn't calculate them, so one may still be lower."]}, "run_times": {"this_property": ["r²SCAN+rVV10 single point with electric field gradients (28 atoms, 96 k-points): 14 s on 16 vCPUs (AMD EPYC).", "r²SCAN+rVV10 single point (28 atoms, 96 k-points): 21 s on 16 vCPUs (AMD EPYC).", "Together these used 9.3 vCPU-minutes."]}}